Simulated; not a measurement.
{"formula": "BaMnO3", "space_group": "P6_3cm", "property": "orbital make-up of the electronic states", "method": {"name": "r²SCAN+U (U = 1.7 eV on Mn), with Löwdin's projections of the states", "program": "our DFT code", "known_error": "In our tests on eleven compounds of Cr to Ni, VASP's U, which acts on other orbitals than our DFT code's, gave the d states 1 to 9 points more of the valence edge, in one made the lowest empty state another band's, and moved the d states' centre up by up to 0.4 eV and the anion's p down by up to 0.6 in the five where those were compared, while another choice of orbitals often changes a share by 10 to 60% of itself."}, "notes": ["Our DFT code projects the states on free atoms' orbitals, made orthogonal by Löwdin's method, and our own script averages over energy, so counts and shares are approximate.", "A shell's centre is the mean energy of the middle 80% of its filled states, over all its element's atoms, and its marks are the means around their 10% and 90% points. Its count includes its share of the bonds, so a formally empty shell has one too.", "What a shell has below the lowest energy that is counted, as in the 2s bands of N, O and F, is left out, so its count can be short.", "Energies are from the valence-band top, and states are counted down to −12 eV, or −17 for Ba 5p. A shell may have gaps between its marks, so its centre is a mean and needn't be a level. Weight in a distant band can pull a mark far out, and the centre too.", "The U lowers the filled states of the shell that it acts on and raises the empty ones, so these figures depend on its size.", "The shares of the highest filled and the lowest empty state are means over any states that are degenerate with them. Those within 0.3 eV can differ, since a flatter band nearby can outweigh that state.", "The rest of the states lies in shells that aren't named, such as most elements' outer s, or in no orbital, as between the atoms. Most metals' empty p shells aren't projected on, so their neighbours' counts and shares take in part of that weight.", "The empty d shell of Ba is projected on for the shares, and not for the counts.", "The d shell of Ba is wide enough to take in part of the neighbours' states, so its weight in the filled states can be too high.", "These states are calculated without spin–orbit coupling, which would split Ba 5p.", "The remaining notes are on the crystal's structure and ground state.", "In our tests on oxides, the gap in r²SCAN with a U missed measured ones by 0.5 eV on average, and was about as often too wide as too narrow.", "r²SCAN+U can choose the wrong magnetic order, or give one to a crystal that really has none."], "structure": {"cell": {"a": 9.906, "c": 4.868}, "sites": [["Ba", "6c", 0.3338, 0, 0], ["Mn", "2a", 0, 0, 0.1899], ["Mn", "4b", "1/3", "2/3", 0.2934], ["O", "6c", 0.1477, 0, 0.4378], ["O", "12d", 0.1856, 0.5188, 0.545]], "relaxed_in": "r²SCAN+U (U = 1.7 eV on Mn)", "starting_structure": "a calculated one from the Alexandria database"}, "values": {"filled_shells": {"Ba 5p": {"electrons_per_atom": 5.9, "centre_eV": -10.52, "lower_mark_eV": -10.8, "upper_mark_eV": -9.7}, "Mn 3d": {"electrons_per_atom": 4.8, "centre_eV": -3.45, "lower_mark_eV": -5.2, "upper_mark_eV": -0.8}, "O 2p": {"electrons_per_atom": 5.1, "centre_eV": -2.05, "lower_mark_eV": -4.3, "upper_mark_eV": -0.4}}, "shares_within_0.3_eV_of_the_valence_band_top_percent": {"O 2p": 93, "Mn 3d": 4, "Ba 5d": 2, "the rest": 2}, "shares_within_0.3_eV_of_the_conduction_band_bottom_percent": {"Mn 3d": 59, "O 2p": 32, "Ba 5d": 5, "the rest": 4}, "shares_of_the_highest_filled_state_percent": {"O 2p": 98, "Ba 5d": 1, "the rest": 1}, "shares_of_the_lowest_empty_state_percent": {"Mn 3d": 59, "O 2p": 27, "Ba 5d": 11, "the rest": 2}}, "ground_state": {"method": "r²SCAN+U", "program": "our DFT code", "energy_above_hull_meV_per_atom": 0, "magnetic_order": "antiferromagnetic"}, "notes_on_the_results": {"notes": ["The highest energy at which Ba 5p holds most of the states is −10.24 eV, and the next band begins 4.25 eV above that."]}, "run_times": {"this_property": ["Our DFT code, r²SCAN+U single point with density of states, 2 runs (30 atoms, 45 k-points, 588-point k-mesh for the density of states, spin-polarised): 2.8 to 6.7 min each on 16 vCPUs.", "Of these, the runs added for the analysis of the shells (methods run: r²SCAN+U) used 1.8 vCPU-hours.", "Of these, the runs added for the analysis of the band edges (methods run: r²SCAN+U) used 45 vCPU-minutes.", "A calculation may also rest on runs that weren't added for it."]}}